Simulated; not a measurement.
{"formula": "TlBaMoF6", "space_group": "P-31c", "property": "magnetic ground state among collinear orders", "method": {"name": "r²SCAN+U (U = 2.7 eV on Mo)", "program": "dft", "known_error": "On oxides and halides with a U in our tests, it told rightly whether a magnet has a net moment or is an antiferromagnet in 158 of 184, missed measured ordered moments by 0.3 μB on average, and gave an order to 10 of 11 that really have none. Its competing phases and elements may have used any of our builds. Put on one zero, their energies agreed within 0.13 meV per atom in nine of ten, but about one magnetic run in fifty ended in another state."}, "notes": ["The moments are spins alone, and a site's is that within a sphere whose radius is about 0.4 of its atom's shortest bond. That holds only a third to three quarters of a 4d or 5d ion's spin.", "The values with spin–orbit coupling rest on a further run, with no atom moved and the spins started along c. All the others leave it out.", "The gap in r²SCAN+U may be too narrow, but a U on Mo or W can also open a gap in a crystal that is really a metal."], "caution": "Some of these results are doubtful; see the notes after them.", "structure": {"cell": {"a": 6.678, "c": 8.389}, "sites": [["Tl", "2b", 0, 0, 0], ["Ba", "2c", "1/3", "2/3", 0.25], ["Mo", "2d", "2/3", "1/3", 0.25], ["F", "12i", 0.0636, 0.4029, 0.625]], "relaxed_in": "r²SCAN+U (U = 2.7 eV on Mo)", "starting_structure": "a calculated one from the Alexandria database"}, "values": {"magnetic_order": "ferromagnetic", "kind_of_order_is_decided_in_this_method": false, "net_moment_μB_per_formula_unit": 3.0, "magnetisation_T": 0.22, "site_moments_μB": {"Mo": 1.74}, "with_spin_orbit": {"sizes_of_spin_moments_μB": {"Mo": 1.74}, "net_spin_moment_μB_per_formula_unit": 3.0}, "without_it_on_the_same_k_points": {"sizes_of_spin_moments_μB": {"Mo": 1.74}, "net_spin_moment_μB_per_formula_unit": 3.0}, "list_of_orders": [{"order": "spins opposed in all of the Mo–Mo pairs at 5.70 Å and none at 6.68 Å", "energy_meV_per_magnetic_atom": -0.1}, {"order": "spins opposed in half of the Mo–Mo pairs at 5.70 Å and none at 6.68 Å", "energy_meV_per_magnetic_atom": 0.0}, {"order": "spins opposed in 2/3 of the Mo–Mo pairs at 5.70 Å and 2/3 at 6.68 Å", "energy_meV_per_magnetic_atom": 0.0}, {"order": "spins opposed in half of the Mo–Mo pairs at 5.70 Å and 2/3 at 6.68 Å", "energy_meV_per_magnetic_atom": 0.0}, {"order": "parallel spins", "energy_meV_per_magnetic_atom": 0}]}, "ground_state": {"method": "r²SCAN+U", "program": "dft", "energy_above_hull_meV_per_atom": 56}, "notes_on_the_results": {"notes": ["By their coarse meshes of k-points, the list's energies can be several meV off.", "The lowest orders that were compared lie within 1 meV per magnetic atom of each other, so in this method the crystal would order only below about 10 K, if at all, unless other pairs of spins couple more strongly.", "The magnetic order is undecided, since the lowest states are too close to rank with confidence. One of them has opposed spins and no net moment, and the values are for another.", "No state is clearly lower than this one, of those found from 12 collinear starts. The list's distances and energies, per Mo, are from rougher runs with fewer k-points, on the structure relaxed from parallel spins. With the full k-points, and relaxed only where that promised a gain, the best other state lies 0.1 meV per Mo lower. That is so slight that parallel spins are shown by convention. The gap depends on the order: in r²SCAN+U and on the same k-points, another state, with opposed spins and no net moment, has a gap that is 0.17 eV wider. The list leaves out further states, from 0.0 up."]}}